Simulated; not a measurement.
{"formula": "BaHg2TcF8", "space_group": "P-1", "property": "relaxed structure and formation energy", "method": {"name": "r²SCAN", "program": "dft", "known_error": "On oxides and halides in our tests, it missed measured formation enthalpies by 0.07 eV per atom and volumes by 1% on average. Its competing phases and elements may have used any of our builds. Put on one zero, their energies agreed within 0.13 meV per atom in nine of ten, but about one magnetic run in fifty ended in another state."}, "notes": ["The values with spin–orbit coupling rest on a further run, with no atom moved and the spins started along c. All the others leave it out.", "The hull is built from a list of measured and predicted phases of these elements, in the same method. Most of those were relaxed by a learned potential and then loosely by DFT, which in a few left the potential's cell as it was.", "In our tests the cohesive energies of 22 transition metals missed by 0.4 eV per atom on average, and a compound carries its elements' errors in proportion.", "The density takes Tc's mass number as 98.", "A label such as F1 counts that element's sites, in the structure's order.", "The formation energy is relative to bcc Ba, solid Hg, hcp Tc and F₂ molecules.", "Our list of phases has no other structure of this formula, so none was compared.", "Technetium has no stable isotope, so this crystal is radioactive.", "Its gap is called direct or indirect in the zone of the magnetic cell, which is twice as large as the crystal's primitive cell and folds its bands.", "r²SCAN can choose the wrong magnetic order, or give one to a crystal that really has none."], "caution": "Some of these results are doubtful; see the notes after them.", "values": {"formation_energy_eV_per_atom": -2.513, "energy_above_hull_meV_per_atom": 87, "cohesive_energy_eV_per_atom": 3.87, "band_gap_eV": 2.6, "gap_is_direct": false, "least_direct_gap_eV": 2.62, "density_g_per_cm3": 5.68, "volume_Å3_per_atom": 19.2, "magnetic_order": "antiferromagnetic", "kind_of_order_is_decided_in_this_method": true, "net_moment_μB_per_formula_unit": 0.0, "formation_energy_with_spin_orbit_eV_per_atom": -2.509, "band_gap_with_spin_orbit_eV": 2.54, "dimensions_of_bonding": 3, "is_polar": false, "nearest_neighbours_Å": {"Tc–F": 1.93, "Hg–F": 2.1, "Ba–F": 2.73}, "neighbours": {"Ba": "10 F at 2.73 to 3.03 Å [2 more F at 3.51 Å]", "Hg": "4 F (1 at 2.10, 1 at 2.67 and 2 at 2.79 Å) and 1 Hg at 2.51 Å [HgF₄, all to one side, with angles of 57 to 113°; 2 more F at 3.30 to 3.32 Å]", "Tc": "6 F (2 at 1.93, 2 at 1.94 and 2 at 1.97 Å) [TcF₆ octahedron, angles 84 to 96°]", "F1 and F3": "1 Tc at 1.93 to 1.97 Å, 1 Hg at 2.67 to 2.79 Å and 1 Ba at 2.76 to 3.03 Å", "F2": "1 Tc at 1.94 Å and 1 Ba at 2.73 Å", "F4": "1 Hg at 2.10 Å and 2 Ba at 2.77 and 2.86 Å"}, "shortest_distances_of_other_pairs_Å": {"Hg–Tc": 3.59, "Ba–Tc": 3.7, "Ba–Hg": 3.91}, "lowest_mixture_of_other_formulas": [{"formula": "BaTcF6", "space_group": "R-3", "share_of_atoms": 0.667, "formation_energy_eV_per_atom": -3.221, "structure_is_by_analogy": true}, {"formula": "HgF", "space_group": "I4/mmm", "share_of_atoms": 0.333, "formation_energy_eV_per_atom": -1.358, "structure_is_from": "the Materials Project"}], "energy_above_that_mixture_meV_per_atom": 87}, "structure": {"cell": {"a": 4.567, "b": 7.383, "c": 7.4, "alpha": 76.93, "beta": 72.41, "gamma": 80.44}, "sites": [["Ba", "1a", 0, 0, 0], ["Hg", "2i", 0.4922, 0.3939, 0.66], ["Tc", "1b", 0, 0, 0.5], ["F", "2i", 0.045, 0.1956, 0.6291], ["F", "2i", 0.1074, 0.8109, 0.7054], ["F", "2i", 0.4154, -0.0099, 0.3322], ["F", "2i", 0.543, 0.77, 0.0643]], "relaxed_in": "r²SCAN", "before_relaxation": {"source": "a calculated one from the Alexandria database", "space_group": "P-1", "cell": {"a": 4.966, "b": 6.556, "c": 7.326, "alpha": 82.76, "beta": 88.29, "gamma": 85.23}, "sites": [["Ba", "1a", 0, 0, 0], ["Hg", "2i", 0.499, 0.4092, 0.6656], ["Tc", "1b", 0, 0, 0.5], ["F", "2i", 0.0581, 0.219, 0.6571], ["F", "2i", 0.1522, 0.7986, 0.7009], ["F", "2i", 0.3297, 0.0217, 0.3499], ["F", "2i", 0.4995, 0.7598, 0.0638]]}}, "notes_on_the_results": {"notes": ["DFT reaches this structure both by itself and after a learned potential has taken the relaxation's first steps. No distortion of lower symmetry was looked for, except any that an order of spins or orbitals brings, so the crystal may be unstable against one.", "The crystal's relaxation moved far from the starting structure.", "Through its 10 F, Ba shares faces with 2 Hg, edges with 2 Ba, 2 Hg and 2 Tc, and corners with 2 Tc. Through its 4 F, Hg shares a face with 1 Ba, edges with 1 Ba and 1 Tc, and corners with 2 Hg (Hg–F–Hg 113°) and 1 Tc. Through its 6 F, Tc shares edges with 2 Ba and 2 Hg, and corners with 2 Ba and 2 Hg.", "Without a U, the gap in r²SCAN of a compound with moments on an open d shell can be several times too narrow."]}, "run_times": {"relaxation_and_ground_state": ["The learned potential PET-MAD, first guess at the structure, which DFT may not use (12 atoms): 11 s on 4 vCPUs (Intel Xeon).", "r²SCAN single point, 12 runs (12 atoms): from 15 s (36 k-points, light settings) to 35 s (48 k-points, spin-polarised) on 4 vCPUs (Intel Xeon), summing to 5.0 min.", "r²SCAN single point, 37 runs (spin-polarised): from 6 s (12 atoms, 96 k-points, light settings) to 52 s (24 atoms, 100 k-points) on 16 vCPUs, summing to 12 min.", "r²SCAN relaxation, 7 runs (spin-polarised): from 10 s (12 atoms, 36 k-points, 2 steps) to 77 s (24 atoms, 3×3×3 k-mesh, 16 steps) on 16 vCPUs (Intel Xeon), summing to 3.3 min.", "r²SCAN single point with band energies, 4 runs (24 atoms, spin-polarised): from 23 s (18 k-points, bands at 14 k-points) to 2.5 min (96 k-points, bands at 125 k-points) on 16 vCPUs (Intel Xeon), summing to 5.6 min.", "r²SCAN+SOC single point with band energies (24 atoms, 18 k-points, bands at 14 k-points): 81 s on 16 vCPUs (Intel Xeon).", "Together these used 6.3 vCPU-hours."]}}